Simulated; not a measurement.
{"formula": "RhGa2Al6", "space_group": "P-62m", "property": "plasma frequency and Fermi velocity", "method": {"name": "r²SCAN", "program": "The DFT code and BoltzTraP2 26.3.1", "known_error": "In our tests on 28 metals, its plasma frequencies missed the measured ones by 13% in the median and were mostly too high, most of all in the magnets Fe and FeSn, at 1.7 and 2.6 times the measured."}, "notes": ["BoltzTraP2 interpolated the bands from 140 irreducible k-points. The sums over the Fermi surface are at 300 K, without spin–orbit coupling. The plasma frequency is Drude's, unscreened. All electrons are taken to have one mean free path λ, which isn't calculated. Correlations that make electrons heavier are left out."], "values": {"plasma_frequency_eV": 6.76, "rms_fermi_velocity_1e5_m_per_s": 11.3, "resistivity_times_mean_free_path_1e-16_ohm_m2": 12.6, "lowest_plasma_frequency_eV": 5.07, "highest_plasma_frequency_eV": 9.26, "resistivity_times_mean_free_path_along_best_axis_1e-16_ohm_m2": 7.01, "resistivity_times_mean_free_path_along_worst_axis_1e-16_ohm_m2": 20.8}, "structure": {"cell": {"a": 6.909, "c": 3.533}, "sites": [["Rh", "1a", 0, 0, 0], ["Ga", "2d", "1/3", "2/3", 0.5], ["Al", "3f", 0.3729, 0, 0], ["Al", "3g", 0.7396, 0, 0.5]], "relaxed_in": "r²SCAN", "starting_structure": "a calculated one from the Alexandria database"}, "ground_state": {"method": "r²SCAN", "program": "dft", "energy_above_hull_meV_per_atom": 54, "magnetic_order": "none"}, "notes_on_the_results": {"notes": ["The plasma frequency is 5.07 eV in the ab plane and 9.26 along c, with a root mean square of 6.76. On their own k-mesh, these sums have 0.22 states per eV and atom at the Fermi level.", "The resistivity times λ is 20.8 × 10⁻¹⁶ Ω m² in the ab plane and 7.01 along c, with a harmonic mean of 12.6."]}, "run_times": {"this_property": ["r²SCAN single point with band energies, 2 runs (9 atoms, 396 k-points): 16 s (bands at 56 k-points) and 18 s (bands at 140 k-points) on 4 vCPUs (AMD EPYC).", "r²SCAN single point with band energies (9 atoms, 396 k-points, bands at 320 k-points): 12 s on 16 vCPUs (AMD EPYC).", "BoltzTraP2, band interpolation and Boltzmann transport, 2 runs (9 atoms, 7 bands): 13 s (56 irreducible k-points) and 14 s (140 irreducible k-points) on 4 vCPUs (Intel Xeon).", "Together these used 7.3 vCPU-minutes."]}}